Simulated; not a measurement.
{"formula": "Li2ScInS4", "space_group": "P2/m", "property": "Bader charges", "method": {"name": "r²SCAN, with Bader's analysis of the density", "program": "our DFT code", "known_error": "In our tests on over 100 crystals, our DFT code's and VASP's mean charges of an element differed by 0.01 e in the median, and by about 0.3 e at most, in perchlorates, where our DFT code's match a calculation with all the electrons."}, "notes": ["Sites are numbered by element in the order of the structure's list, and are given only where an element's atoms differ by 0.05 e or more.", "A Bader charge is not an oxidation state: in a salt it's usually smaller, and in an alloy it also counts how the atoms share the space.", "Our own script averages the atoms' charges, and gives any maximum of the density on a bond between two like atoms of a non-metal or metalloid to those atoms.", "The remaining notes are on the crystal's structure and ground state.", "The gap in r²SCAN is typically 20 to 30% too narrow, by our tests."], "structure": {"cell": {"a": 6.454, "b": 3.719, "c": 6.512, "beta": 109.51}, "sites": [["Li", "1a", 0, 0, 0], ["Li", "1e", 0.5, 0.5, 0], ["Sc", "1f", 0, 0.5, 0.5], ["In", "1g", 0.5, 0, 0.5], ["S", "2m", 0.2409, 0, 0.7419], ["S", "2n", 0.2515, 0.5, 0.2583]], "relaxed_in": "r²SCAN", "starting_structure": "a calculated one from the Alexandria database"}, "values": {"mean_charges_e": {"Li": 0.91, "Sc": 1.9, "In": 1.47, "S": -1.3}, "charges_of_unlike_sites_e": {"S1": -1.34, "S2": -1.25}, "mean_basin_volumes_Å3": {"Li": 3.8, "Sc": 10.0, "In": 14.5, "S": 28.8}}, "ground_state": {"method": "r²SCAN", "program": "our DFT code", "energy_above_hull_meV_per_atom": 38, "magnetic_order": "none"}, "run_times": {"this_property": ["Our DFT code, r²SCAN single point with Bader charges (8 atoms, 250 k-points): 28 s on 4 vCPUs (Intel Xeon)."]}}